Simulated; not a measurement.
{"formula": "Mn7F18", "space_group": "P-1", "property": "effective masses", "method": {"name": "r²SCAN+U without spin–orbit coupling or phonons, as the bare bands' conductivity masses, averaged over each edge's carriers at 300 K", "program": "The DFT code and BoltzTraP2 26.3.1"}, "notes": ["A carrier's mass is the harmonic mean over directions.", "The distance to the next band is the least at one k-point, among the states within 0.1 eV of the edge.", "A density-of-states mass is that of one band with both spins which would hold as many carriers.", "The moments are held in their order, which a real crystal may have lost at 300 K. Another order, even of nearly the same energy, can halve or double a heavy mass.", "Values are capped at 50 mₑ. A heavier mass is only rough, and the interpolation's noise can make it far too light.", "These masses can depend strongly on the U, and with the same U two codes differed by a quarter in one of our tests. Real carriers in such a crystal may hop as small polarons, which are left out.", "Coordinates of k are in the reciprocal axes of the conventional cell.", "The remaining notes are on the crystal's structure and ground state.", "In our tests on five chlorides and bromides, the gap in r²SCAN with a U was up to 1.5 eV too narrow. We have tested no fluoride, whose gap may be several eV too narrow.", "r²SCAN+U can choose the wrong magnetic order, or give one to a crystal that really has none."], "caution": "Some of these results are doubtful; see the notes after them.", "structure": {"cell": {"a": 7.083, "b": 7.427, "c": 7.994, "alpha": 93.86, "beta": 95.03, "gamma": 115.08}, "sites": [["Mn", "1a", 0, 0, 0], ["Mn", "2i", 0.1699, 0.3757, 0.7009], ["Mn", "2i", 0.2018, 0.8816, 0.6868], ["Mn", "2i", 0.3952, 0.2855, 0.3828], ["F", "2i", 0.0737, 0.2428, 0.9136], ["F", "2i", 0.0805, 0.7784, 0.4358], ["F", "2i", 0.1087, 0.1417, 0.2616], ["F", "2i", 0.0984, 0.5867, 0.7344], ["F", "2i", 0.2442, -0.0051, 0.9389], ["F", "2i", 0.2665, 0.1776, 0.6209], ["F", "2i", 0.3295, 0.5078, 0.4753], ["F", "2i", 0.4411, 0.5393, 0.7997], ["F", "2i", 0.4914, 0.9017, 0.6603]], "relaxed_in": "r²SCAN+U (U = 1.7 eV on Mn)", "starting_structure": "a calculated one from the Materials Project"}, "values": {"electron_mass_mₑ": 5.2, "electron_masses_by_direction_mₑ": {"at 8° from a": 2.4, "at 11° from [111]": 6.7, "at 18° from [01−1]": "over 50"}, "electron_density_of_states_mass_mₑ": 4.0, "effective_density_of_conduction_states_at_300_K_per_cm3": 2e+20, "conduction_bottom_at": "zone-boundary point k = (0, 0.5, 0)", "distance_to_the_next_conduction_band_of_its_spin_eV": 0.7, "distance_to_the_conduction_bottom_of_the_other_spin_eV": 3.08, "hole_mass_mₑ": 4.1, "hole_masses_by_direction_mₑ": {"along a": 1.4, "at 8° from the normal to the ac plane": "over 50", "at 2° from the normal to the ab plane": "over 50"}, "hole_density_of_states_mass_mₑ": 6.1, "effective_density_of_valence_states_at_300_K_per_cm3": 3.8e+20, "valence_top_at": "zone-boundary point k = (0.5, 0, −0.5)", "distance_to_the_next_valence_band_of_its_spin_eV": 0.4, "distance_to_the_valence_top_of_the_other_spin_eV": "over 3"}, "ground_state": {"method": "r²SCAN+U", "program": "dft", "energy_above_hull_meV_per_atom": 48, "magnetic_order": "ferromagnetic"}, "notes_on_the_results": {"notes": ["Electrons, whose edge lies at the zone-boundary point k = (0, 0.5, 0): 2.41 mₑ at 8° from a, 6.70 at 11° from [111] and 82 at 18° from [01−1], with a harmonic mean of 5.21. Their density-of-states mass, that of one band with both spins which would hold as many carriers as all their valleys do, is 3.97 mₑ. At the edge's own wavevector, the next band of its spin lies 0.86 eV higher. Among the states within 0.1 eV of the edge, that vertical distance falls to about 0.70 eV. The other spin's edge lies about 3.08 eV higher.", "Holes, whose edge lies at the zone-boundary point k = (0.5, 0, −0.5): 1.40 mₑ along a, 77 at 8° from the normal to the ac plane and 250 at 2° from the normal to the ab plane, with a harmonic mean of 4.09. Their density-of-states mass, that of one band with both spins which would hold as many carriers as all their valleys do, is 6.15 mₑ. At the edge's own wavevector, the next band of its spin lies 0.59 eV lower. Among the states within 0.1 eV of the edge, that vertical distance falls to about 0.40 eV. The other spin's edge lies about 3.15 eV lower.", "HSE06 puts the valence top at zone-boundary point k = (0.5, −0.5, 0), so the holes' masses may differ from these.", "The gap of these bands, 0.12 eV, is well under HSE06's, 0.60, but HSE06 can overstate the gaps of such compounds, so either may be the nearer.", "The real crystal may be a metal, without these band edges."], "on_the_method": {"known_error": "We have no test on magnets or on bands as narrow as its electrons' and holes', whose masses depend strongly on the functional and the U, and whose real carriers often hop as small polarons."}}, "run_times": {"this_property": ["r²SCAN+U single point with band energies, 5 runs (25 atoms, 144 k-points, spin-polarised): from 63 s (bands at 86 k-points) to 95 s (bands at 320 k-points) on 16 vCPUs (AMD EPYC), summing to 6.8 min.", "BoltzTraP2, band interpolation and Boltzmann transport (25 atoms, 2 bands, 475 irreducible k-points): 5 s on 4 vCPUs (AMD EPYC).", "Together these used 1.8 vCPU-hours."]}}